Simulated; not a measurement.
{"formula": "Ac3MnRe2N8", "space_group": "P-3m1", "property": "relaxed structure and formation energy", "method": {"name": "r²SCAN", "program": "our DFT code", "known_error": "On magnetic metals in our tests, it missed measured formation enthalpies by 0.08 eV per atom and volumes by 2% on average."}, "notes": ["A learned potential took the relaxation's first steps, and DFT finished it. No distortion of lower symmetry was looked for, except any that an order of spins or orbitals brings, so the crystal may be unstable against one.", "The values with spin–orbit coupling rest on a further run, with no atom moved and the spins started along c. All the others leave it out. In our tests on six compounds, our DFT code and VASP differed by 0.01 eV per atom on average in the coupling's effect on the formation energy.", "The hull is built from a list of measured and predicted phases of these elements, in the same method. Most of those were relaxed by a learned potential and then loosely by DFT, which in a few left the potential's cell as it was.", "In our tests the cohesive energies of 22 transition metals missed by 0.4 eV per atom on average, and a compound carries its elements' errors in proportion.", "The states at the Fermi level are averaged over about 0.1 eV.", "A label such as Ac1 counts that element's sites, in the structure's order.", "Our list of phases has no other structure of this formula, so none was compared.", "Actinium has no stable isotope, so this crystal is radioactive.", "r²SCAN can give a metal moments that are too large, or that the real one lacks, and can choose the wrong order."], "caution": "Some of these results are doubtful; see the notes after them.", "values": {"formation_energy_eV_per_atom": -0.981, "energy_above_hull_meV_per_atom": 1, "cohesive_energy_eV_per_atom": 5.78, "band_gap_eV": 0.0, "states_at_fermi_level_per_eV_per_atom": 0.17, "unenhanced_sommerfeld_coefficient_mJ_per_K2_per_mol_of_atoms": 0.4, "density_g_per_cm3": 9.4, "volume_Å3_per_atom": 15.41, "magnetic_order": "ferromagnetic", "kind_of_order_is_decided_in_this_method": true, "net_moment_μB_per_formula_unit": 4.0, "formation_energy_with_spin_orbit_eV_per_atom": -0.967, "band_gap_with_spin_orbit_eV": 0.0, "states_at_fermi_level_with_spin_orbit_per_eV_per_atom": 0.18, "dimensions_of_bonding": 3, "is_polar": false, "nearest_neighbours_Å": {"Re–N": 1.8, "Mn–N": 2.2, "Ac–N": 2.41}, "neighbours": {"Mn": "6 N at 2.20 Å and 6 Ac at 3.51 Å [MnN₆ octahedron, angles 81 to 99°]", "Ac1": "12 N (6 at 2.85 and 6 at 3.33 Å) and 6 Re at 3.67 Å [distorted AcN₁₂ icosahedron]", "Ac2": "10 N (1 at 2.41, 6 at 2.89 and 3 at 3.07 Å), 4 Re (1 at 3.32 and 3 at 3.49 Å), 3 Mn at 3.51 Å and 3 Ac at 4.02 Å", "Re": "4 N (1 at 1.80 and 3 at 1.83 Å) and 7 Ac (1 at 3.32, 3 at 3.49 and 3 at 3.67 Å) [ReN₄ tetrahedron, angles 105 to 114°]", "N1": "1 Re at 1.80 Å and 4 Ac (1 at 2.41 and 3 at 3.33 Å)", "N2": "1 Re at 1.83 Å, 1 Mn at 2.20 Å (Re–N–Mn 163°) and 4 Ac (1 at 2.85, 2 at 2.89 and 1 at 3.07 Å)"}, "shortest_distances_of_other_pairs_Å": {"Mn–Re": 3.98}, "lowest_mixture_of_other_formulas": [{"formula": "Ac2ReN4", "space_group": "P2_1/c", "share_of_atoms": 0.5, "formation_energy_eV_per_atom": -1.14, "structure_is_by_analogy": true}, {"formula": "AcReN3", "space_group": "Pm-3m", "share_of_atoms": 0.357, "formation_energy_eV_per_atom": -0.921, "structure_is_by_analogy": true}, {"formula": "MnN", "space_group": "Fm-3m", "share_of_atoms": 0.143, "formation_energy_eV_per_atom": -0.587, "structure_is_from": "the Materials Project"}], "energy_above_that_mixture_meV_per_atom": 1}, "structure": {"cell": {"a": 5.754, "c": 7.524}, "sites": [["Mn", "1a", 0, 0, 0], ["Ac", "1b", 0, 0, 0.5], ["Ac", "2d", "1/3", "2/3", 0.15], ["Re", "2d", "1/3", "2/3", 0.7088], ["N", "2d", "1/3", "2/3", 0.4697], ["N", "6i", 0.1658, 0.8342, 0.8079]], "relaxed_in": "r²SCAN", "before_relaxation": {"source": "a calculated one from the Alexandria database", "space_group": "P-3m1", "cell": {"a": 5.647, "c": 7.476}, "sites": [["Mn", "1a", 0, 0, 0], ["Ac", "1b", 0, 0, 0.5], ["Ac", "2d", "1/3", "2/3", 0.1506], ["Re", "2d", "1/3", "2/3", 0.7212], ["N", "2d", "1/3", "2/3", 0.4758], ["N", "6i", 0.1603, 0.8397, 0.823]]}}, "notes_on_the_results": {"notes": ["Through its 6 N, Mn shares faces with 8 Ac, and corners with 6 Re. Through its 12 N, Ac1 shares faces with 2 Mn and 6 Ac, edges with 6 Ac and 6 Re, and corners with 6 Ac. Through its 10 N, Ac2 shares faces with 3 Mn, 6 Ac and 1 Re, edges with 3 Re, and corners with 9 Ac and 1 Re. Through its 4 N, Re shares a face with 1 Ac, edges with 6 Ac, and corners with 3 Mn and 1 Ac.", "The formation energy is relative to antiferromagnetic δ-Mn (lower in r²SCAN than its usual form), fcc Ac, hcp Re and N₂ molecules.", "The Mn ions lie on a symmetry axis and, by a rough count from the net moment, may have their d level partly filled. Uniform strains that split it led to no clearly lower state, but no run started from a Jahn–Teller distortion that alternates from ion to ion. So r²SCAN could have missed a gap that needs such a distortion, or an order of the orbitals or charges.", "Its Fermi level lies about 0.5 eV above a gap of about 0.7 eV, with 1 electron between them for every 14 atoms."]}, "run_times": {"relaxation_and_ground_state": ["The learned potential PET-OMat, first guess at the structure, which DFT may not use (14 atoms): 8 s on 4 vCPUs (AMD EPYC).", "Our DFT code, r²SCAN single point, 5 runs (14 atoms, spin-polarised): from 32 s (48 k-points) to 68 s (72 k-points, light settings) on 4 vCPUs (Intel Xeon), summing to 4.0 min.", "Our DFT code, r²SCAN single point, 6 runs (spin-polarised): from 17 s (14 atoms, 240 k-points, light settings) to 1.7 min (56 atoms, 60 k-points, light settings) on 16 vCPUs, summing to 4.2 min.", "Our DFT code, r²SCAN relaxation, 3 runs (14 atoms, spin-polarised): from 2.5 min (420 k-points, 2 steps) to 11 min (180 k-points, 17 steps) on 16 vCPUs (Intel Xeon), summing to 16 min.", "Our DFT code, r²SCAN single point with band energies, 2 runs (14 atoms, 525 k-points, spin-polarised): 40 s (bands at 8 k-points) and 67 s (bands at 131 k-points) on 16 vCPUs (Intel Xeon).", "Our DFT code, r²SCAN single point with density of states (14 atoms, 100 k-points, 800-point k-mesh for the density of states, spin-polarised): 29 s on 16 vCPUs (Intel Xeon).", "Our DFT code, r²SCAN+SOC single point with density of states (14 atoms, 100 k-points, 800-point k-mesh for the density of states): 3.7 min on 16 vCPUs (Intel Xeon).", "Together these used 7.4 vCPU-hours."]}}